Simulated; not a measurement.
{"series": "Binding of C₂H₄NO₂⁻, to give M(III) with 3 × glycinate, at a net charge of 0", "what_changes": "the element M", "about": "These values are gathered from the members' own records, and the series may have further members that aren't given here. A pair of members is compared in the methods that have both. The methods disagree on it if two put it in opposite orders, each by more than any stated margin, and it's otherwise too close to tell if one is within that margin. Signs are counted likewise. A percentage is null where the mean size is within the margin. Agreement between methods doesn't show that they're right.", "quantities": [{"quantity": "log₁₀ K of binding, with 12 outer waters", "methods_and_checks": ["Single points in def2-TZVPD and SMD water, with any CCSD(T) in a local approximation (DLPNO) and near its basis limit, on B3LYP-D4's structures and vibrations of the lowest forms that a learned potential proposed, at 25 °C. Any CCSD(T) has ωB97M-V's outer waters. All methods share their arrangements, which scatter by about 6 kJ/mol a solute, so small differences between members may be chance. Against 553 binding constants that were measured, or follow from measured constants, ωB97M-V's values with 12 outer waters were 2.5 powers of ten off on average (50% of their mean size), with a mean error of +1.8. The other methods' average misses were: PBE0-D3(BJ) 3.3, r²SCAN-D4 2.9, CCSD(T) 2.5 (on 131). Between like-charged cases that differ only in the ion or the ligand, the 2741 changes were off by 67% of their measured mean size, and 92% of the 1754 of a power of ten or more had the right sign. Within one oxidation state, the 2708 changes were off by 67% of their measured mean size, and 92% of the 1736 of a power of ten or more had the right sign. The check of ωB97M-V, whose marks were 2 powers of ten, 50% and 85%, was missed."], "members": [{"member": "Al", "note": "[Al(C₂H₄NO₂)₂(H₂O)₂]⁺ + C₂H₄NO₂⁻ ⇌ [Al(C₂H₄NO₂)₃] + 2 H₂O.", "ωB97M-V": 3.5, "PBE0-D3(BJ)": 4.2, "r²SCAN-D4": 1.8, "CCSD(T)": 3.8}, {"member": "Fe", "note": "[Fe(C₂H₄NO₂)₂(H₂O)₂]⁺ + C₂H₄NO₂⁻ ⇌ [Fe(C₂H₄NO₂)₃] + 2 H₂O.", "ωB97M-V": 5.6, "PBE0-D3(BJ)": 6.5, "r²SCAN-D4": 4.4}, {"member": "Ga", "note": "[Ga(C₂H₄NO₂)₂(H₂O)₂]⁺ + C₂H₄NO₂⁻ ⇌ [Ga(C₂H₄NO₂)₃] + 2 H₂O.", "ωB97M-V": 9.1, "PBE0-D3(BJ)": 9.7, "r²SCAN-D4": 7.8}, {"member": "Ru", "note": "[Ru(C₂H₄NO₂)₂(H₂O)₂]⁺ + C₂H₄NO₂⁻ ⇌ [Ru(C₂H₄NO₂)₃] + 2 H₂O.", "ωB97M-V": 9.2, "PBE0-D3(BJ)": 9.2, "r²SCAN-D4": 8.0}, {"member": "In", "note": "[In(C₂H₄NO₂)₂(H₂O)₂]⁺ + C₂H₄NO₂⁻ ⇌ [In(C₂H₄NO₂)₃] + 2 H₂O.", "ωB97M-V": 7.1, "PBE0-D3(BJ)": 6.3, "r²SCAN-D4": 5.2}, {"member": "Ce", "note": "[Ce(C₂H₄NO₂)₂(H₂O)₅]⁺ + C₂H₄NO₂⁻ ⇌ [Ce(C₂H₄NO₂)₃(H₂O)₃] + 2 H₂O.", "ωB97M-V": 0.3, "PBE0-D3(BJ)": 0.5, "r²SCAN-D4": -0.5}], "agreement": {"margin": 0.5, "all methods": {"on_each_member's_sign": {"agree": 5, "disagree": 0, "too_close_to_tell": 1}, "on_each_pair's_order": {"agree": 13, "disagree": 0, "too_close_to_tell": 2}}, "PBE0-D3(BJ) against ωB97M-V": {"on_each_member's_sign": {"agree": 5, "disagree": 0, "too_close_to_tell": 1}, "on_each_pair's_order": {"agree": 13, "disagree": 0, "too_close_to_tell": 2}, "mean_difference": 0.267, "mean_absolute_difference_as_percent_of_the_mean_size": 9.2, "mean_absolute_difference_in_changes_between_members_as_percent_of_their_mean_size": 17.5}, "r²SCAN-D4 against ωB97M-V": {"on_each_member's_sign": {"agree": 5, "disagree": 0, "too_close_to_tell": 1}, "on_each_pair's_order": {"agree": 14, "disagree": 0, "too_close_to_tell": 1}, "mean_difference": -1.35, "mean_absolute_difference_as_percent_of_the_mean_size": 23.3, "mean_absolute_difference_in_changes_between_members_as_percent_of_their_mean_size": 11.3}}}, {"quantity": "log₁₀ K of binding, with no outer waters", "methods_and_checks": ["Single points in def2-TZVPD and SMD water, with any CCSD(T) in a local approximation (DLPNO) and near its basis limit, on B3LYP-D4's structures and vibrations of the lowest forms that a learned potential proposed, at 25 °C. Each species' form was chosen by ωB97M-V, allowing for outer waters, and so needn't be its lowest without them, or in another method. Against 553 binding constants that were measured, or follow from measured constants, ωB97M-V's values with no outer waters were 9.3 powers of ten off on average (185% of their mean size), with a mean error of +9.3. The other methods' average misses were: PBE0-D3(BJ) 10.0, r²SCAN-D4 10.1, LC-ωPBE-D3(BJ) 10.4, CCSD(T) 9.1 (on 188). Between like-charged cases that differ only in the ion or the ligand, the 2741 changes were off by 121% of their measured mean size, and 93% of the 1754 of a power of ten or more had the right sign. Within one oxidation state, the 2708 changes were off by 120% of their measured mean size, and 93% of the 1736 of a power of ten or more had the right sign. The check of ωB97M-V, whose marks were 2 powers of ten, 50% and 85%, was missed."], "members": [{"member": "Al", "note": "[Al(C₂H₄NO₂)₂(H₂O)₂]⁺ + C₂H₄NO₂⁻ ⇌ [Al(C₂H₄NO₂)₃] + 2 H₂O.", "ωB97M-V": 15.3, "PBE0-D3(BJ)": 15.8, "r²SCAN-D4": 14.9, "LC-ωPBE-D3(BJ)": 16.8, "CCSD(T)": 15.6}, {"member": "Fe", "note": "[Fe(C₂H₄NO₂)₂(H₂O)₂]⁺ + C₂H₄NO₂⁻ ⇌ [Fe(C₂H₄NO₂)₃] + 2 H₂O.", "ωB97M-V": 16.2, "PBE0-D3(BJ)": 16.9, "r²SCAN-D4": 16.0, "LC-ωPBE-D3(BJ)": 17.7}, {"member": "Ga", "note": "[Ga(C₂H₄NO₂)₂(H₂O)₂]⁺ + C₂H₄NO₂⁻ ⇌ [Ga(C₂H₄NO₂)₃] + 2 H₂O.", "ωB97M-V": 17.0, "PBE0-D3(BJ)": 17.6, "r²SCAN-D4": 16.8, "LC-ωPBE-D3(BJ)": 18.4}, {"member": "Ru", "note": "[Ru(C₂H₄NO₂)₂(H₂O)₂]⁺ + C₂H₄NO₂⁻ ⇌ [Ru(C₂H₄NO₂)₃] + 2 H₂O.", "ωB97M-V": 19.2, "PBE0-D3(BJ)": 20.3, "r²SCAN-D4": 19.9, "LC-ωPBE-D3(BJ)": 20.6}, {"member": "In", "note": "[In(C₂H₄NO₂)₂(H₂O)₂]⁺ + C₂H₄NO₂⁻ ⇌ [In(C₂H₄NO₂)₃] + 2 H₂O.", "ωB97M-V": 14.9, "PBE0-D3(BJ)": 15.5, "r²SCAN-D4": 14.7, "LC-ωPBE-D3(BJ)": 16.2}, {"member": "Ce", "note": "[Ce(C₂H₄NO₂)₂(H₂O)₅]⁺ + C₂H₄NO₂⁻ ⇌ [Ce(C₂H₄NO₂)₃(H₂O)₃] + 2 H₂O.", "ωB97M-V": 7.4, "PBE0-D3(BJ)": 7.7, "r²SCAN-D4": 7.9, "LC-ωPBE-D3(BJ)": 8.2}], "agreement": {"margin": 0.5, "all methods": {"on_each_member's_sign": {"agree": 6, "disagree": 0}, "on_each_pair's_order": {"agree": 14, "disagree": 0, "too_close_to_tell": 1}}, "PBE0-D3(BJ) against ωB97M-V": {"on_each_member's_sign": {"agree": 6, "disagree": 0}, "on_each_pair's_order": {"agree": 14, "disagree": 0, "too_close_to_tell": 1}, "mean_difference": 0.633, "mean_absolute_difference_as_percent_of_the_mean_size": 4.2, "mean_absolute_difference_in_changes_between_members_as_percent_of_their_mean_size": 6.9}, "r²SCAN-D4 against ωB97M-V": {"on_each_member's_sign": {"agree": 6, "disagree": 0}, "on_each_pair's_order": {"agree": 14, "disagree": 0, "too_close_to_tell": 1}, "mean_difference": 0.0333, "mean_absolute_difference_as_percent_of_the_mean_size": 2.4, "mean_absolute_difference_in_changes_between_members_as_percent_of_their_mean_size": 11.5}, "LC-ωPBE-D3(BJ) against ωB97M-V": {"on_each_member's_sign": {"agree": 6, "disagree": 0}, "on_each_pair's_order": {"agree": 14, "disagree": 0, "too_close_to_tell": 1}, "mean_difference": 1.32, "mean_absolute_difference_as_percent_of_the_mean_size": 8.8, "mean_absolute_difference_in_changes_between_members_as_percent_of_their_mean_size": 6.2}}}, {"quantity": "the product's shortest bond from the centre to that ligand, in Å", "methods_and_checks": ["B3LYP-D4 in C-PCM water, with no outer waters. Each species' form was chosen by ωB97M-V, allowing for outer waters, and so needn't be its lowest without them, or in another method."], "members": [{"member": "Al", "note": "In [Al(C₂H₄NO₂)₃].", "B3LYP-D4": 1.883}, {"member": "Fe", "note": "In [Fe(C₂H₄NO₂)₃].", "B3LYP-D4": 1.993}, {"member": "Ga", "note": "In [Ga(C₂H₄NO₂)₃].", "B3LYP-D4": 1.994}, {"member": "Ru", "note": "In [Ru(C₂H₄NO₂)₃].", "B3LYP-D4": 2.008}, {"member": "In", "note": "In [In(C₂H₄NO₂)₃].", "B3LYP-D4": 2.199}, {"member": "Ce", "note": "In [Ce(C₂H₄NO₂)₃(H₂O)₃].", "B3LYP-D4": 2.463}]}]}